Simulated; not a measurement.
{"formula": "BiSb2As", "space_group": "R3m", "property": "plasma frequency and Fermi velocity", "method": {"name": "r²SCAN+rVV10", "program": "The DFT code and BoltzTraP2 26.3.1", "known_error": "In our tests on 28 metals, its plasma frequencies missed the measured ones by 13% in the median and were mostly too high, most of all in the magnets Fe and FeSn, at 1.7 and 2.6 times the measured."}, "notes": ["BoltzTraP2 interpolated the bands from 1513 irreducible k-points. The sums over the Fermi surface are at 300 K, without spin–orbit coupling. The plasma frequency is Drude's, unscreened. All electrons are taken to have one mean free path λ, which isn't calculated. Correlations that make electrons heavier are left out."], "values": {"plasma_frequency_eV": 2.28, "rms_fermi_velocity_1e5_m_per_s": 6.21, "resistivity_times_mean_free_path_1e-16_ohm_m2": 61.6, "lowest_plasma_frequency_eV": 1.93, "highest_plasma_frequency_eV": 2.44, "resistivity_times_mean_free_path_along_best_axis_1e-16_ohm_m2": 54.9, "resistivity_times_mean_free_path_along_worst_axis_1e-16_ohm_m2": 81.2}, "structure": {"cell": {"a": 4.134, "c": 24.979}, "sites": [["Bi", "3a", 0, 0, 0], ["Sb", "3a", 0, 0, 0.2111], ["Sb", "3a", 0, 0, 0.4015], ["As", "3a", 0, 0, 0.8227]], "relaxed_in": "r²SCAN+rVV10", "starting_structure": "a calculated one from the Alexandria database"}, "ground_state": {"method": "r²SCAN+rVV10", "program": "dft", "energy_above_hull_meV_per_atom": 76, "magnetic_order": "none"}, "notes_on_the_results": {"notes": ["The plasma frequency is 2.44 eV in the ab plane and 1.93 along c, with a root mean square of 2.28. On their own k-mesh, these sums have 0.16 states per eV and atom at the Fermi level.", "The resistivity times λ is 54.9 × 10⁻¹⁶ Ω m² in the ab plane and 81.2 along c, with a harmonic mean of 61.6."]}, "run_times": {"this_property": ["r²SCAN+rVV10 single point with band energies, 2 runs (4 atoms, 432 k-points): 15 s (bands at 80 k-points) and 20 s (bands at 213 k-points) on 4 vCPUs (AMD EPYC).", "r²SCAN+rVV10 single point with band energies, 5 runs (4 atoms, 432 k-points): from 9 s (bands at 512 k-points) to 17 s (bands at 1,513 k-points) on 16 vCPUs (AMD EPYC), summing to 55 s.", "BoltzTraP2, band interpolation and Boltzmann transport, 4 runs (4 atoms, 2 bands): from 6 s (80 irreducible k-points) to 19 s (1,513 irreducible k-points) on 4 vCPUs (AMD EPYC), summing to 37 s.", "Together these used 19 vCPU-minutes."]}}